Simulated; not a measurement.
{"formula": "Na3BiPu2S6", "space_group": "C2/m", "property": "Bader charges", "method": {"name": "r²SCAN, with Bader's analysis of the density", "program": "our DFT code", "known_error": "In our tests on over 100 crystals, our DFT code's and VASP's mean charges of an element differed by 0.01 e in the median, and by about 0.3 e at most, in perchlorates, where our DFT code's match a calculation with all the electrons."}, "notes": ["A Bader charge is not an oxidation state: in a salt it's usually smaller, and in an alloy it also counts how the atoms share the space.", "Our own script averages the atoms' charges, and gives any maximum of the density on a bond between two like atoms of a non-metal or metalloid to those atoms.", "The values leave out spin–orbit coupling.", "The remaining notes are on the crystal's structure and ground state.", "A partly filled 5f shell has several states in r²SCAN, and a calculation can end in one that is up to 0.1 eV per atom above the lowest, with another gap and another ranking of the magnetic orders.", "r²SCAN puts the filled 5f levels of plutonium too high and the empty ones too low, so the real gap may be much wider than r²SCAN's.", "With spin–orbit coupling a gap in r²SCAN is usually too narrow, so it needn't be nearer the real one than the gap without.", "r²SCAN can choose the wrong magnetic order, or give one to a crystal that really has none."], "caution": "The crystal's structure or ground state is in some doubt; see the notes after the results.", "structure": {"cell": {"a": 7.075, "b": 12.252, "c": 7.029, "beta": 109.6}, "sites": [["Na", "2a", 0, 0, 0], ["Na", "4g", 0, 0.3364, 0], ["Bi", "2d", 0, 0.5, 0.5], ["Pu", "4h", 0, 0.167, 0.5], ["S", "4i", 0.2421, 0, 0.7332], ["S", "8j", 0.2455, 0.3322, 0.7337]], "relaxed_in": "r²SCAN", "starting_structure": "a calculated one from the Alexandria database"}, "values": {"mean_charges_e": {"Na": 0.87, "Bi": 1.38, "Pu": 1.82, "S": -1.27}, "mean_basin_volumes_Å3": {"Na": 9.6, "Bi": 21.8, "Pu": 20.6, "S": 32.6}}, "ground_state": {"method": "r²SCAN", "program": "our DFT code", "energy_above_hull_meV_per_atom": 0, "magnetic_order": "antiferromagnetic"}, "notes_on_the_results": {"notes": ["The remaining notes are on the crystal's structure and ground state.", "The ground state's moments on plutonium are the spins alone, without the orbital moments that spin–orbit coupling brings. The real moments on plutonium, and their order, may be quite different, or they may vanish.", "In its magnetic order, a distortion shifts atoms by up to 0.02 Å, which is averaged out in the structure that is given.", "The ground state's band edges weren't searched for again with spin–orbit coupling, so its gap with that may be too wide."]}, "run_times": {"this_property": ["Our DFT code, r²SCAN single point with Bader charges (48 atoms, 48 k-points, spin-polarised): 13 min on 32 vCPUs (Intel Xeon)."]}}